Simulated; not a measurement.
{"formula": "WRu6Al5", "space_group": "Cmmm", "property": "surface energy and work function", "of": {"face": "(0 0 1)", "termination": "half a plane of Al, with 3 Ru at 1.50 Å beneath it as cut"}, "method": {"name": "r²SCAN on a slab", "program": "dft", "known_error": "In our r²SCAN tests, work functions were 0.2 eV too low on average and up to 0.7 (37 faces of 16 crystals), and five elements' mean surface energies within 21% of measurement; compounds' are untested."}, "notes": ["The surface stress is rough: in our test on one face of a metal, it went from 0.8 to 1.9 N/m with the mesh and the thickness.", "The cut leaves half of one plane on each side, and a face that ends in a whole plane can have very different values.", "The cut breaks 44.4 Ru–Al (2.58 to 2.61 Å), 14.8 Al–Al (2.99 to 3.01 Å), 11.1 Ru–Ru (2.99 Å) and 3.7 W–Al (3.01 Å) bonds per nm², for the two new faces together.", "The slab is bare and stoichiometric. A learned potential (PET-OMat) chose its cut and starting positions, from which r²SCAN relaxed it. A reconstruction may have been missed, and no other thickness was tried.", "The values leave out spin–orbit coupling."], "values": {"surface_energy_J_per_m2": 2.95, "work_function_eV": 3.95, "tensile_surface_stress_averaged_over_directions_N_per_m": 1.3, "outer_atoms_move_out_from_slab_middle_A": {"Al": -0.21}}, "structure": {"cell": {"a": 4.251, "b": 12.709, "c": 6.013}, "sites": [["W", "2a", 0, 0, 0], ["Ru", "4l", 0, 0.5, 0.2513], ["Ru", "8n", 0, 0.1666, 0.2513], ["Al", "2d", 0, 0, 0.5], ["Al", "4i", 0, 0.332, 0], ["Al", "4j", 0, 0.3344, 0.5]], "relaxed_in": "r²SCAN", "starting_structure": "a calculated one from the Alexandria database", "slab": {"atoms": 48, "thickness_A": 12.0, "surface_cell": {"a": 4.25, "b": 12.71, "gamma": 90.0}}}, "ground_state": {"method": "r²SCAN", "program": "dft", "energy_above_hull_meV_per_atom": 0, "magnetic_order": "none"}, "notes_on_the_results": {"notes": ["Another cut of this face gives 2.84 J/m², as the mean of its two sides."]}, "run_times": {"this_property": ["The learned potential PET-OMat, first guess at the structure, which DFT may not use (12 atoms): 6 s on 4 vCPUs (AMD EPYC).", "The learned potential PET-OMat, screening and relaxations of candidate slabs, 3 runs (at most 112 atoms): from 38 s (1 face) to 3.0 min (14 faces) on 16 vCPUs (AMD EPYC), summing to 4.5 min.", "r²SCAN relaxation in a fixed cell, 6 runs (cell with vacuum): from 11 s (24 atoms, 54 k-points, 4 steps) to 5.2 min (72 atoms, 20 k-points, 6 steps) on 16 vCPUs, summing to 10 min.", "r²SCAN single point, 12 runs: from 16 s (24 atoms, 715 k-points) to 4.4 min (72 atoms, 42 k-points, cell with vacuum) on 16 vCPUs, summing to 17 min.", "Together these used 8.6 vCPU-hours.", "These runs were for 6 cuts of its faces together."]}}